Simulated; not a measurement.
{"formula": "Li2Sn(OH)6·2H2O", "space_group": "P2_1/c", "property": "dielectric response", "method": {"name": "r²SCAN perturbation theory for the field, and r²SCAN+rVV10 finite displacements for the vibrations, at 0 K", "program": "dft"}, "notes": ["Harmonic stretches of bonds to H lie several per cent above the real ones.", "Any group that turns in the real crystal, and would add to the static permittivity, is held here in one orientation.", "The indices and the reflectance, at normal incidence, hold well below the gap and above the vibrations, and the polarisability is by Clausius and Mossotti's relation. A single permittivity is a mean over directions, and the single index and the reflectance follow from the mean electronic permittivity. The principal indices are listed lowest first, and the birefringence is their spread.", "Tensors have x along a and y in the plane of a and b, and a Born tensor is that of the atom at its site's listed position, with a row for each direction of the field. An element's sites are numbered in the structure's order.", "The listed frequencies are harmonic, at Γ and transverse, with each degenerate set given once. Stability away from Γ wasn't calculated.", "The values leave out spin–orbit coupling.", "The remaining notes are on the crystal's structure and ground state.", "The gap in r²SCAN+rVV10 is typically 20 to 30% too narrow, by our tests."], "structure": {"cell": {"a": 6.043, "b": 10.284, "c": 5.957, "beta": 117.98}, "sites": [["Li", "4e", 0.3274, 0.0665, 0.655], ["Sn", "2a", 0, 0, 0], ["O", "4e", 0.0896, 0.1165, 0.7721], ["O", "4e", 0.2111, 0.1202, 0.3074], ["O", "4e", 0.3261, 0.6057, 0.6051], ["O", "4e", 0.3497, 0.6281, 0.1792], ["H", "4e", 0.0646, 0.6227, 0.8894], ["H", "4e", 0.1507, 0.2103, 0.2885], ["H", "4e", 0.3014, 0.6972, 0.6328], ["H", "4e", 0.3594, 0.6242, 0.3515], ["H", "4e", 0.477, 0.1314, 0.3036]], "relaxed_in": "r²SCAN+rVV10", "starting_structure": "a measured one from the Crystallography Open Database"}, "values": {"static_permittivity": 5.6, "electronic_permittivity": 2.56, "ionic_permittivity": 3.04, "refractive_index": 1.6, "principal_refractive_indices": [1.582, 1.608, 1.609], "birefringence": 0.027, "reflectance_below_the_gap": 0.053, "electronic_polarisability_Å3_per_formula_unit": 13.3, "static_permittivity_tensor": [[6.11, 0, -0.67], [0, 5.65, 0], [-0.67, 0, 5.04]], "electronic_permittivity_tensor": [[2.58, 0, -0.03], [0, 2.58, 0], [-0.03, 0, 2.51]], "born_charges_e": [{"site": "Li", "mean": 1.02, "tensor": [[1.06, -0.01, 0.04], [-0.01, 0.92, -0.02], [0.01, -0.01, 1.07]]}, {"site": "Sn", "mean": 3.7, "tensor": [[3.61, -0.05, 0.16], [0.03, 3.81, -0.04], [-0.14, 0.01, 3.67]]}, {"site": "O1", "mean": -1.47, "tensor": [[-1.34, -0.24, 0.16], [-0.17, -1.6, 0.24], [0.14, 0.26, -1.48]]}, {"site": "O2", "mean": -1.55, "tensor": [[-1.58, 0, -0.09], [0, -1.67, -0.2], [-0.07, -0.33, -1.39]]}, {"site": "O3", "mean": -1.5, "tensor": [[-1.59, -0.36, 0.03], [-0.18, -1.5, -0.07], [0.13, -0.08, -1.41]]}, {"site": "O4", "mean": -1.4, "tensor": [[-1.65, 0.01, 0.27], [0.04, -1.23, 0.1], [0.07, 0.11, -1.33]]}, {"site": "H1", "mean": 0.52, "tensor": [[0.4, 0.02, 0.18], [0.07, 0.33, 0.08], [0.3, 0.01, 0.84]]}, {"site": "H2", "mean": 0.59, "tensor": [[0.35, -0.24, 0], [-0.23, 1.14, -0.08], [-0.05, 0.13, 0.27]]}, {"site": "H3", "mean": 0.54, "tensor": [[0.26, 0.13, 0.01], [-0.03, 1.0, 0.1], [-0.02, 0.17, 0.35]]}, {"site": "H4", "mean": 0.7, "tensor": [[0.71, 0.06, -0.69], [0.1, 0.36, -0.16], [-0.58, -0.09, 1.02]]}, {"site": "H5", "mean": 0.72, "tensor": [[1.58, 0.04, 0.01], [0.14, 0.35, 0.01], [0.15, 0.02, 0.22]]}], "infrared_active_frequencies_cm-1": [38, 51, 112, 156, 178, 196, 200, 215, 225, 231, 234, 252, 257, 276, 277, 302, 321, 330, 335, 368, 381, 435, 449, 471, 475, 482, 494, 504, 509, 519, 522, 525, 570, 668, 723, 734, 758, 783, 809, 835, 854, 961, 972, 1018, 1043, 1057, 1078, 1107, 1160, 1198, 1198, 1606, 1616, 2953, 2959, 2993, 3039, 3377, 3379, 3459, 3462, 3522, 3523], "permittivity_that_each_adds": [0.0, 0.06, 0.05, 0.19, 0.09, 0.01, 0.13, 0.08, 0.12, 0.03, 0.07, 0.0, 0.01, 0.05, 0.03, 0.16, 0.01, 0.02, 0.44, 0.11, 0.05, 0.22, 0.01, 0.11, 0.0, 0.06, 0.04, 0.17, 0.01, 0.14, 0.03, 0.01, 0.01, 0.0, 0.03, 0.01, 0.02, 0.05, 0.0, 0.05, 0.02, 0.04, 0.01, 0.01, 0.01, 0.01, 0.03, 0.02, 0.0, 0.0, 0.0, 0.0, 0.0, 0.0, 0.07, 0.05, 0.0, 0.0, 0.02, 0.0, 0.02, 0.0, 0.01], "other_optical_frequencies_cm-1": [124, 136, 142, 167, 179, 193, 197, 219, 220, 243, 261, 266, 301, 331, 338, 342, 358, 363, 421, 425, 425, 441, 456, 458, 490, 493, 496, 500, 546, 549, 684, 755, 757, 760, 793, 810, 862, 882, 941, 979, 1006, 1047, 1078, 1099, 1102, 1166, 1202, 1219, 1603, 1612, 2945, 2952, 2985, 3025, 3368, 3397, 3453, 3500, 3517, 3543], "highest_polar_longitudinal_frequency_cm-1": 3545}, "ground_state": {"method": "r²SCAN+rVV10", "program": "dft", "energy_above_hull_meV_per_atom": 0, "magnetic_order": "none"}, "notes_on_the_results": {"notes": ["Light that passes straight through the layers has indices of 1.582 and 1.609, which differ by 0.027.", "For a field straight across the layers the static permittivity is 5.65. Of the 3.04 that the ions add to the mean permittivity, 0.44 comes from the vibration at 335 cm⁻¹ (kinetic energy 85% O). The lowest vibration that adds 0.1 or more is at 156 cm⁻¹ (53% O, 31% Sn and 11% Li), and adds 0.19. The polar vibrations' mean frequency, weighted by what each adds and taken over inverse squares, is 285 cm⁻¹. That leaves out those under 112 cm⁻¹, which together add only 0.06.", "The lowest optical vibration's kinetic energy is 48% Sn and 44% O, and the highest one's 94% H.", "The structure's symmetry forbids piezoelectricity."], "on_the_method": {"known_error": "In our tests against measurements, in r²SCAN, electronic permittivities of main-group and closed-shell compounds were typically 4% too high (65 crystals), and static ones under 20 were 4% off (85, mostly measured at room temperature), but no tested crystal was molecular or hydrogen-bonded."}}, "run_times": {"this_property": ["r²SCAN+rVV10 finite-difference Γ-point phonons with their ground state (42 atoms, 32 k-points): 6.0 min on 16 vCPUs (AMD EPYC).", "r²SCAN DFPT permittivity and Born charges with their ground state (42 atoms, 32 k-points, further k-points of its own for the field's response): 17 s on 16 vCPUs (AMD EPYC).", "Together these used 1.7 vCPU-hours."]}}